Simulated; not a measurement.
{"formula": "BiZnO3", "space_group": "R3", "property": "second-order optical susceptibility", "method": {"name": "r²SCAN perturbation theory to third order, for the electrons at low frequency with the ions held", "program": "The DFT code, with our own scripts for the figures over directions", "known_error": "In our tests on CdTe, ZnGeP₂, GaAs and ZnO, whose gaps in r²SCAN are under 1.5 eV, the largest entries were 1.2, 1.2, 1.35 and 3.2 times those measured with infrared light (ZnO's by Zu et al., arXiv:2304.14532), and a smaller entry was far rougher."}, "notes": ["The response has local fields but no excitons, and keeps r²SCAN's own gap, which is about 0.8 eV on its k-mesh, though a mesh can miss the band edges.", "d is half of χ⁽²⁾, in Voigt's notation with x along a and z along c. Symmetry, and Kleinman's at low frequency, gives the entries that aren't listed, and all change sign in the inverted crystal.", "A powder's d is Kurtz and Perry's root mean square over orientations, which ignores phase matching. The largest d is a size, without its sign.", "r²SCAN can make the gap of an oxide of Zn far too narrow and the electrons' response too large, as in our tests it made ZnO's d₃₃ three times what Zu et al. (arXiv:2304.14532) measured.", "Where a cation has a lone pair, as Pb, Bi and Sn can, r²SCAN can greatly overstate the polar distortion, as it did in PbTiO₃ and Sn₂P₂S₆.", "The tests that give the known error had no compound of Bi.", "The values leave out spin–orbit coupling.", "The remaining notes are on the crystal's structure and ground state.", "The gap of an oxide of Zn, Cd, In or tetravalent Sn in r²SCAN is often half the real one."], "caution": "The crystal's structure or ground state is in some doubt; see the notes after the results.", "values": {"powder_d_pm_per_V": 28.4, "largest_d_with_pump_and_harmonic_polarised_alike_pm_per_V": 40.9, "light_polarised_for_that_d": "at θ = 60° from z and φ = 44° from x", "d_pm_per_V": {"d31": -24.1, "d22": 14.4, "d11": 13.2, "d33": -8.66}, "refractive_indices_for_light_polarised": {"across c": 2.595, "along c": 2.435}, "miller_ratio_pm_per_V": 0.174}, "structure": {"cell": {"a": 5.568, "c": 14.167}, "sites": [["Bi", "3a", 0, 0, 0], ["Bi", "3a", 0, 0, 0.2759], ["Zn", "3a", 0, 0, 0.4895], ["Zn", "3a", 0, 0, 0.771], ["O", "9b", 0.0138, 0.3126, 0.8756], ["O", "9b", 0.0292, 0.6181, 0.0458]], "relaxed_in": "r²SCAN", "starting_structure": "a calculated one from the Alexandria database"}, "ground_state": {"method": "r²SCAN", "program": "dft", "energy_above_hull_meV_per_atom": 116, "magnetic_order": "none"}, "notes_on_the_results": {"notes": ["Miller's ratio is the powder's d over the cube of the mean linear susceptibility. The run bounds its own numerical error at 0.05 pm/V in an entry of d.", "The remaining notes are on the crystal's structure and ground state.", "Another structure of this formula, one from the Materials Project in space group P2_1/c, lies 21 meV per atom below the crystal."]}, "run_times": {"this_property": ["r²SCAN DFPT Raman tensors and χ⁽²⁾ with their ground state (10 atoms, 4×4×4 k-mesh, 6×6×6 k-mesh for the density and further k-points of its own for the field's response): 83 s on 16 vCPUs (AMD EPYC)."]}}